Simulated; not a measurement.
{"formula": "MnV2Se4", "space_group": "C2/m", "property": "orbital make-up of the electronic states", "method": {"name": "r²SCAN, with Löwdin's projections of the states", "program": "our DFT code", "known_error": "In our tests on 61 crystals, our DFT code and VASP agreed within 0.05 eV on a centre and 1 point on a share nine times in ten, but another choice of orbitals often changes a share by 10 to 60% of itself, and typically moves a centre by 0.1 eV, or by 0.3 for an early metal's d and 0.7 for a metal's p."}, "notes": ["Our DFT code projects the states on free atoms' orbitals, made orthogonal by Löwdin's method, and our own script averages over energy, so counts and shares are approximate.", "A shell's centre is the mean energy of the middle 80% of its filled states, over all its element's atoms, and its marks are the means around their 10% and 90% points. Its count includes its share of the bonds, so a formally empty shell has one too.", "Energies are from the valence-band top, and states are counted down to −12 eV, or −17 for V 3d and Se 4p. A shell may have gaps between its marks, so its centre is a mean and needn't be a level. Weight in a distant band can pull a mark far out, and the centre too.", "The shares of the highest filled and the lowest empty state are means over any states that are degenerate with them. Those within 0.3 eV can differ, since a flatter band nearby can outweigh that state.", "The rest of the states lies in shells that aren't named, such as most elements' outer s, or in no orbital, as between the atoms. Most metals' empty p shells aren't projected on, so their neighbours' counts and shares take in part of that weight.", "These states are calculated without spin–orbit coupling, which would split Se 4p.", "The remaining notes are on the crystal's structure and ground state.", "r²SCAN can choose the wrong magnetic order, or give one to a crystal that really has none."], "caution": "The crystal's structure or ground state is in some doubt; see the notes after the results.", "values": {"filled_shells": {"Mn 3d": {"electrons_per_atom": 5.3, "centre_eV": -3.2, "lower_mark_eV": -4.6, "upper_mark_eV": -1.3}, "V 3d": {"electrons_per_atom": 3.7, "centre_eV": -1.76, "lower_mark_eV": -4.7, "upper_mark_eV": -0.3}, "Se 4p": {"electrons_per_atom": 4.7, "centre_eV": -3.23, "lower_mark_eV": -5.2, "upper_mark_eV": -1.2}}, "shares_within_0.3_eV_of_the_valence_band_top_percent": {"V 3d": 56, "Se 4p": 34, "Mn 3d": 8, "the rest": 3}, "shares_within_0.3_eV_of_the_conduction_band_bottom_percent": {"V 3d": 70, "Se 4p": 23, "Mn 3d": 4, "the rest": 3}, "shares_of_the_highest_filled_state_percent": {"Se 4p": 51, "V 3d": 39, "Mn 3d": 9, "the rest": 2}, "shares_of_the_lowest_empty_state_percent": {"V 3d": 79, "Se 4p": 19, "Mn 3d": 2}}, "structure": {"cell": {"a": 13.545, "b": 3.687, "c": 6.245, "beta": 115.35}, "sites": [["Mn", "2a", 0, 0, 0], ["V", "4i", 0.2548, 0, 0.2949], ["Se", "4i", 0.1199, 0, 0.4633], ["Se", "4i", 0.3588, 0, 0.0167]], "relaxed_in": "r²SCAN", "starting_structure": "a calculated one from the Open Quantum Materials Database"}, "ground_state": {"method": "r²SCAN", "program": "our DFT code", "energy_above_hull_meV_per_atom": 1, "magnetic_order": "antiferromagnetic"}, "notes_on_the_results": {"notes": ["The remaining notes are on the crystal's structure and ground state.", "In its magnetic order, a distortion shifts atoms by up to 0.02 Å, which is averaged out in the structure that is given.", "Without a U, the gap in r²SCAN of a compound with moments on an open d shell can be several times too narrow."]}, "run_times": {"this_property": ["Our DFT code, r²SCAN single point with density of states (14 atoms, 120 k-points, 675-point k-mesh for the density of states, spin-polarised): 3.0 min on 16 vCPUs (AMD EPYC)."]}}